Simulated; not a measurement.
{"formula": "AgMg2AlS4", "space_group": "I-42m", "property": "relaxed structure and formation energy", "method": {"name": "r²SCAN", "program": "dft", "known_error": "On compounds other than oxides and halides in our tests, it missed measured formation enthalpies by 0.06 eV per atom and volumes by 1.6% on average. Its competing phases and elements may have used any of our builds. Put on one zero, their energies agreed within 0.13 meV per atom in nine of ten, but about one magnetic run in fifty ended in another state."}, "notes": ["A learned potential took the relaxation's first steps, and DFT finished it. No distortion of lower symmetry was looked for, except any that an order of spins or orbitals brings, so the crystal may be unstable against one.", "The hull is built from a list of measured and predicted phases of these elements, in the same method. Most of those were relaxed by a learned potential and then loosely by DFT, which in a few left the potential's cell as it was.", "In our tests the cohesive energies of 22 transition metals missed by 0.4 eV per atom on average, and a compound carries its elements' errors in proportion.", "Our list of phases has no other structure of this formula, so none was compared.", "r²SCAN puts Cu's and Ag's filled d levels too high, so such a compound's gap is typically 0.6 to 1.1 eV too narrow, and can close."], "structure": {"cell": {"a": 5.718, "c": 10.754}, "sites": [["Ag", "2a", 0, 0, 0], ["Mg", "4d", 0, 0.5, 0.25], ["Al", "2b", 0, 0, 0.5], ["S", "8i", 0.2264, 0.2264, 0.3772]], "relaxed_in": "r²SCAN", "before_relaxation": {"source": "a calculated one, made by putting other elements into a structure from the Materials Project or the Crystallography Open Database and relaxing it with the learned potential PET-OMat", "space_group": "I-42m", "cell": {"a": 5.703, "c": 11.009}, "sites": [["Ag", "2a", 0, 0, 0], ["Mg", "4d", 0, 0.5, 0.25], ["Al", "2b", 0, 0, 0.5], ["S", "8i", 0.2272, 0.2272, 0.3776]]}}, "values": {"formation_energy_eV_per_atom": -1.286, "energy_above_hull_meV_per_atom": 9, "cohesive_energy_eV_per_atom": 4.0, "band_gap_eV": 2.94, "gap_is_direct": false, "least_direct_gap_eV": 3.17, "density_g_per_cm3": 2.94, "volume_Å3_per_atom": 21.98, "magnetic_order": "none", "dimensions_of_bonding": 3, "is_polar": false, "nearest_neighbours_Å": {"Al–S": 2.26, "Mg–S": 2.45, "Ag–S": 2.58}, "neighbours": {"Ag": "4 S at 2.58 Å [AgS₄ tetrahedron, angles 105 to 118°]", "Mg": "4 S at 2.45 Å [MgS₄ tetrahedron]", "Al": "4 S at 2.26 Å [AlS₄ tetrahedron]", "S": "1 Al at 2.26 Å, 2 Mg at 2.45 Å and 1 Ag at 2.58 Å"}, "shortest_distances_of_other_pairs_Å": {"Ag–Mg": 3.92, "Mg–Al": 3.92}, "lowest_mixture_of_other_formulas": [{"formula": "MgS", "space_group": "Fm-3m", "share_of_atoms": 0.5, "formation_energy_eV_per_atom": -1.677, "structure_is_from": "the Materials Project"}, {"formula": "AgAlS2", "space_group": "I-42d", "share_of_atoms": 0.5, "formation_energy_eV_per_atom": -0.913, "structure_is_from": "the Materials Project"}], "energy_above_that_mixture_meV_per_atom": 9}, "notes_on_the_results": {"notes": ["Through its 4 S, Ag shares corners with 8 Mg and 4 Al. Through its 4 S, Mg shares corners with 4 Ag, 4 Mg (Mg–S–Mg 111°) and 4 Al. Through its 4 S, Al shares corners with 4 Ag and 8 Mg.", "The formation energy is relative to fcc Ag, hcp Mg, fcc Al and orthorhombic S₈.", "No moments survive from a start with parallel spins.", "The band gap is indirect, from a point near k = (0.61, 0, 0) to Γ. The least direct gap lies at Γ. Here k is in the reciprocal axes of the conventional cell."]}, "run_times": {"relaxation_and_ground_state": ["The learned potential PET-MAD, first guess at the structure, which DFT may not use (8 atoms): 10 s on 4 vCPUs (Intel Xeon).", "r²SCAN single point, 2 runs (8 atoms): 5 s (75 k-points, spin-polarised) and 6 s (245 k-points) on 4 vCPUs (AMD EPYC).", "r²SCAN relaxation (8 atoms, 75 k-points, 3 steps): 4 s on 4 vCPUs (AMD EPYC 9R45).", "r²SCAN single point with band energies, 2 runs (8 atoms, 75 k-points): 7 s (bands at 11 k-points) and 10 s (bands at 39 k-points) on 4 vCPUs (Intel Xeon).", "Together these used 2.8 vCPU-minutes."]}}